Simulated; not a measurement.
{"formula": "KBeVTe3", "space_group": "P2_1/m", "property": "relaxed structure and formation energy", "method": {"name": "r²SCAN+rVV10", "program": "dft"}, "notes": ["A learned potential took the relaxation's first steps, and DFT finished it. No distortion of lower symmetry was looked for, except any that an order of spins or orbitals brings, so the crystal may be unstable against one.", "The values with spin–orbit coupling rest on a further run, with no atom moved and the spins started along c. All the others leave it out.", "The hull is built from a list of measured and predicted phases of these elements, in the same method. Most of those were relaxed by a learned potential and then loosely by DFT, which in a few left the potential's cell as it was.", "In our tests the cohesive energies of 22 transition metals missed by 0.4 eV per atom on average, and a compound carries its elements' errors in proportion.", "A label such as Te1 counts that element's sites, in the structure's order.", "The formation energy is relative to bcc K, hcp Be, bcc V and trigonal Te.", "Our list of phases has no other structure of this formula, so none was compared.", "Without a U, the gap in r²SCAN+rVV10 of a compound with moments on an open d shell can be several times too narrow.", "With spin–orbit coupling a gap in r²SCAN+rVV10 is usually too narrow, so it needn't be nearer the real one than the gap without.", "r²SCAN+rVV10 can choose the wrong magnetic order, or give one to a crystal that really has none."], "caution": "Some of these results are doubtful; see the notes after them.", "values": {"formation_energy_eV_per_atom": -0.7, "energy_above_hull_meV_per_atom": 21, "cohesive_energy_eV_per_atom": 3.58, "band_gap_eV": 0.35, "gap_is_direct": false, "least_direct_gap_eV": 0.61, "density_g_per_cm3": 4.71, "volume_Å3_per_atom": 28.31, "magnetic_order": "ferromagnetic", "kind_of_order_is_decided_in_this_method": false, "net_moment_μB_per_formula_unit": 2.0, "formation_energy_with_spin_orbit_eV_per_atom": -0.692, "band_gap_with_spin_orbit_eV": 0.16, "dimensions_of_bonding": 3, "is_polar": false, "nearest_neighbours_Å": {"Be–Te": 2.4, "V–Te": 2.66, "K–Te": 3.51}, "neighbours": {"K": "7 Te (5 at 3.51 and 2 at 3.57 Å)", "Be": "4 Te (1 at 2.40, 2 at 2.50 and 1 at 2.51 Å) [BeTe₄ tetrahedron, angles 106 to 114°]", "V": "6 Te at 2.66 to 2.99 Å [VTe₆ octahedron, uneven bonds, angles 83 to 101°]", "Te1": "1 Be at 2.40 Å, 2 V at 2.82 Å and 3 K at 3.51 Å", "Te2": "3 V (1 at 2.66 and 2 at 2.76 Å) and 2 K at 3.51 Å", "Te3": "3 Be (2 at 2.50 and 1 at 2.51 Å), 1 V at 2.99 Å and 2 K at 3.57 Å"}, "shortest_distances_of_other_pairs_Å": {"Be–Be": 2.74, "V–V": 3.46, "Be–V": 3.6}, "lowest_mixture_of_other_formulas": [{"formula": "K2BeTe2", "space_group": "Ibam", "share_of_atoms": 0.417, "formation_energy_eV_per_atom": -0.966, "structure_is_by_analogy": true}, {"formula": "VTe2", "space_group": "Pa-3", "share_of_atoms": 0.25, "formation_energy_eV_per_atom": -0.547, "structure_is_by_analogy": true}, {"formula": "BeTe", "space_group": "F-43m", "share_of_atoms": 0.167, "formation_energy_eV_per_atom": -0.461, "structure_is_from": "the Materials Project"}, {"formula": "VTe", "space_group": "P6_3/mmc", "share_of_atoms": 0.167, "formation_energy_eV_per_atom": -0.633, "structure_is_from": "the Materials Project"}], "energy_above_that_mixture_meV_per_atom": 21}, "structure": {"cell": {"a": 9.393, "b": 4.025, "c": 9.726, "beta": 112.5}, "sites": [["K", "2e", 0.1878, 0.25, 0.2334], ["Be", "2e", 0.0784, 0.25, 0.5939], ["V", "2e", 0.6412, 0.25, 0.1238], ["Te", "2e", 0.1422, 0.25, 0.8578], ["Te", "2e", 0.5361, 0.25, 0.8285], ["Te", "2e", 0.7916, 0.25, 0.4565]], "relaxed_in": "r²SCAN+rVV10", "before_relaxation": {"source": "a calculated one from the Alexandria database", "space_group": "P2_1/m", "cell": {"a": 9.569, "b": 4.045, "c": 9.894, "beta": 113.61}, "sites": [["K", "2e", 0.1873, 0.25, 0.2305], ["Be", "2e", 0.0771, 0.25, 0.5901], ["V", "2e", 0.6401, 0.25, 0.1248], ["Te", "2e", 0.1464, 0.25, 0.8533], ["Te", "2e", 0.5348, 0.25, 0.8311], ["Te", "2e", 0.7923, 0.25, 0.4547]]}}, "notes_on_the_results": {"notes": ["Through its 4 Te, Be shares edges with 2 Be and 2 V, and corners with 2 Be (Be–Te–Be 107°) and 1 V. Through its 6 Te, V shares edges with 2 Be and 4 V, and a corner with 1 Be. That count leaves out K.", "The magnetic order is undecided, since the lowest states are too close to rank with confidence.", "The gap depends on the order: in r²SCAN+rVV10 and on the same k-points, another state, with opposed spins and no net moment, has a gap that is 0.06 eV wider.", "The band gap runs from the top of the valence bands at Γ in the minority spin to the bottom of the conduction bands at the zone-boundary point k = (0.5, 0, 0) in the other. The least direct gap within one spin lies at the zone-boundary point k = (0.5, 0, 0). Here k is in the reciprocal axes of the conventional cell."], "on_the_method": {"known_error": "On compounds with a large volume per atom in our tests, it missed measured formation enthalpies by 0.06 eV per atom and volumes by 1.7% on average. Its competing phases and elements may have used any of our builds. Put on one zero, their energies agreed within 0.13 meV per atom in nine of ten, but about one magnetic run in fifty ended in another state."}}, "run_times": {"relaxation_and_ground_state": ["The learned potential PET-OMat, first guess at the structure, which DFT may not use (12 atoms): 11 s on 4 vCPUs (AMD EPYC).", "r²SCAN+rVV10 single point, 2 runs (12 atoms): 15 s (63 k-points, light settings) and 22 s (32 k-points, spin-polarised) on 4 vCPUs (Intel Xeon).", "r²SCAN+rVV10 single point, 20 runs (spin-polarised): from 5 s (12 atoms, 63 k-points, light settings) to 50 s (24 atoms, 60 k-points) on 16 vCPUs, summing to 5.3 min.", "r²SCAN+rVV10 relaxation (12 atoms, 63 k-points, spin-polarised, 6 steps): 22 s on 16 vCPUs (Intel Xeon).", "r²SCAN+rVV10 single point with band energies, 3 runs (12 atoms, spin-polarised): from 11 s (120 k-points, bands at 33 k-points) to 57 s (120 k-points, bands at 135 k-points) on 16 vCPUs, summing to 87 s.", "r²SCAN+rVV10+SOC single point with band energies, 2 runs (12 atoms, 36 k-points): 15 s (bands at 21 k-points) and 29 s (with a search for the band edges over many further k-points) on 16 vCPUs.", "Together these used 2.2 vCPU-hours."]}}